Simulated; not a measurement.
{"formula": "ZnH4C4O4", "space_group": "C2", "property": "dielectric response", "method": {"name": "r²SCAN perturbation theory, at 0 K", "program": "dft"}, "notes": ["Harmonic stretches of bonds to H lie several per cent above the real ones.", "Any group that turns in the real crystal, and would add to the static permittivity, is held here in one orientation.", "The indices and the reflectance, at normal incidence, hold well below the gap and above the vibrations, and the polarisability is by Clausius and Mossotti's relation. A single permittivity is a mean over directions, and the single index and the reflectance follow from the mean electronic permittivity. The principal indices are listed lowest first, and the birefringence is their spread.", "Tensors have x along a and y in the plane of a and b, and a Born tensor is that of the atom at its site's listed position, with a row for each direction of the field. An element's sites are numbered in the structure's order.", "The listed frequencies are harmonic, at Γ and transverse, with each degenerate set given once. Stability away from Γ wasn't calculated.", "The static permittivity is for a cell that keeps its shape, so it leaves out any part from a piezoelectric strain.", "The remaining notes are on the crystal's structure and ground state.", "The gap in r²SCAN is typically 20 to 30% too narrow, by our tests."], "structure": {"cell": {"a": 7.554, "b": 6.092, "c": 6.262, "beta": 108.68}, "sites": [["Zn", "2a", 0, 0, 0], ["H", "4c", 0.1202, 0.3458, 0.683], ["H", "4c", 0.2057, 0.5069, 0.5085], ["C", "4c", 0.0963, 0.4992, 0.5873], ["C", "4c", 0.1301, 0.681, 0.759], ["O", "4c", 0.0042, 0.808, 0.2503], ["O", "4c", 0.2116, 0.2015, 0.0916]], "relaxed_in": "r²SCAN", "starting_structure": "a measured one from the Crystallography Open Database"}, "values": {"static_permittivity": 3.85, "electronic_permittivity": 2.45, "ionic_permittivity": 1.4, "refractive_index": 1.57, "principal_refractive_indices": [1.51, 1.545, 1.638], "birefringence": 0.128, "reflectance_below_the_gap": 0.049, "electronic_polarisability_Å3_per_formula_unit": 10.6, "static_permittivity_tensor": [[4.7, 0, -0.11], [0, 3.41, 0], [-0.11, 0, 3.44]], "electronic_permittivity_tensor": [[2.55, 0, 0.19], [0, 2.39, 0], [0.19, 0, 2.42]], "born_charges_e": [{"site": "Zn", "mean": 2.15, "tensor": [[2.37, 0, -0.1], [0, 2.19, 0], [0.24, 0, 1.9]]}, {"site": "H1", "mean": 0.05, "tensor": [[0.15, 0.01, -0.04], [-0.05, 0, 0], [-0.05, 0.03, 0.02]]}, {"site": "H2", "mean": 0.05, "tensor": [[-0.02, -0.09, 0.06], [-0.05, 0.15, -0.08], [0, -0.04, 0.03]]}, {"site": "C1", "mean": -0.07, "tensor": [[0.03, 0.07, 0], [0.13, -0.22, -0.13], [0.13, -0.26, -0.02]]}, {"site": "C2", "mean": 1.66, "tensor": [[2.29, -0.57, 1.07], [-1.02, 1.24, 0.1], [0.58, 0.62, 1.46]]}, {"site": "O1", "mean": -1.38, "tensor": [[-1.78, -0.98, 0.02], [-0.87, -1.37, 0.24], [-0.1, 0.26, -0.99]]}, {"site": "O2", "mean": -1.39, "tensor": [[-1.84, -0.06, -1.06], [-0.52, -0.89, -0.19], [-0.68, 0.2, -1.44]]}], "infrared_active_frequencies_cm-1": [84, 126, 134, 146, 150, 220, 232, 294, 302, 356, 429, 468, 543, 574, 616, 717, 721, 904, 904, 975, 1001, 1081, 1218, 1260, 1330, 1361, 1405, 1409, 1462, 1465, 1548, 1562, 3045, 3051, 3093, 3106], "permittivity_that_each_adds": [0.18, 0.04, 0.05, 0.32, 0.06, 0.05, 0.02, 0.21, 0.14, 0.0, 0.05, 0.0, 0.01, 0.01, 0.02, 0.01, 0.0, 0.01, 0.01, 0.0, 0.0, 0.0, 0.0, 0.0, 0.01, 0.0, 0.02, 0.01, 0.04, 0.01, 0.09, 0.02, 0.0, 0.0, 0.0, 0.0], "other_optical_frequencies_cm-1": [], "highest_polar_longitudinal_frequency_cm-1": 3106}, "ground_state": {"method": "r²SCAN", "program": "dft", "energy_above_hull_meV_per_atom": 102, "magnetic_order": "none"}, "notes_on_the_results": {"notes": ["Of the 1.40 that the ions add to the mean permittivity, 0.32 comes from the vibration at 146 cm⁻¹ (kinetic energy 73% O and 14% Zn), 0.21 from that at 294 cm⁻¹ (45% O, 33% Zn and 19% C) and 0.18 from that at 84 cm⁻¹ (84% O and 11% C). The polar vibrations' mean frequency, weighted by what each adds and taken over inverse squares, is 160 cm⁻¹.", "The lowest optical vibration's kinetic energy is 84% O and 11% C, and the highest one's 91% H."], "on_the_method": {"known_error": "In our tests against measurements, in r²SCAN, electronic permittivities of main-group and closed-shell compounds were typically 4% too high (65 crystals), and static ones under 20 were 4% off (85, mostly measured at room temperature), but no tested crystal was molecular or hydrogen-bonded."}}, "run_times": {"this_property": ["r²SCAN DFPT Γ-point phonons, permittivity and Born charges with their ground state (13 atoms, 75 k-points, further k-points of its own for the field's response): 31 s on 16 vCPUs (Intel Xeon)."]}}